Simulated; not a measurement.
{"formula": "TaFe2Pt", "space_group": "I-4m2", "property": "magnetic ground state among collinear orders", "method": {"name": "r²SCAN", "program": "dft", "known_error": "On metals of V to Ni other than oxides and halides in our tests, it told rightly whether a magnet has a net moment or is an antiferromagnet in 82 of 96, made strong magnets' net moments 14% too large on average, and gave moments to 13 of 22 that have no magnetic order. Its competing phases and elements may have used any of our builds. Put on one zero, their energies agreed within 0.13 meV per atom in nine of ten, but about one magnetic run in fifty ended in another state."}, "notes": ["The moments are spins alone, and a site's is that within a sphere whose radius is about 0.4 of its atom's shortest bond.", "A label such as Fe1 counts that element's sites, in the structure's order.", "The values with spin–orbit coupling rest on a further run, with no atom moved and the spins started along c. All the others leave it out.", "Moments that are too large can reverse the polarisation's sign, as they do in iron.", "r²SCAN puts the magnetic metals Cr, Fe and Co too low in energy beside many of their compounds, so one that has been made can seem unstable, most of all where that element is among its competing phases.", "In our tests r²SCAN made most magnetic metals' net moments too large, a few by over half. A weak moment can be several times too large, and even a large one may not be real."], "caution": "Some of these results are doubtful; see the notes after them.", "values": {"magnetic_order": "ferromagnetic", "kind_of_order_is_decided_in_this_method": true, "net_moment_μB_per_formula_unit": 4.23, "magnetisation_T": 0.88, "site_moments_μB": {"Ta": -0.47, "Fe1": 2.61, "Fe2": 2.51, "Pt": 0.03}, "spin_polarisation_at_fermi_level_percent": -53, "with_spin_orbit": {"sizes_of_spin_moments_μB": {"Ta": 0.46, "Fe": 2.56}, "net_spin_moment_μB_per_formula_unit": 4.23}, "without_it_on_the_same_k_points": {"sizes_of_spin_moments_μB": {"Ta": 0.48, "Fe": 2.55}, "net_spin_moment_μB_per_formula_unit": 4.21}, "list_of_orders": [{"order": "parallel spins", "energy_meV_per_magnetic_atom": 0}, {"order": "spins opposed in 1/4 of the Fe1–Fe2 pairs at 2.73 Å, half of the Fe1–Fe1 pairs at 3.76 Å and 3/4 of the Fe1–Fe2 pairs at 6.24 Å", "energy_meV_per_magnetic_atom": 119}, {"order": "spins opposed in 1/4 of the Fe1–Fe2 pairs at 2.73 Å, half of the Fe1–Fe1 pairs at 3.76 Å and 1/4 of the Fe1–Fe2 pairs at 6.24 Å", "energy_meV_per_magnetic_atom": 127}, {"order": "spins opposed in all of the Fe1–Fe2 pairs at 2.73 Å, none of the Fe1–Fe1 pairs at 3.76 Å and all of the Fe1–Fe2 pairs at 6.24 Å", "energy_meV_per_magnetic_atom": 266}]}, "structure": {"cell": {"a": 3.766, "c": 7.927}, "sites": [["Ta", "2a", 0, 0, 0], ["Fe", "2b", 0, 0, 0.5], ["Fe", "2c", 0, 0.5, 0.25], ["Pt", "2d", 0, 0.5, 0.75]], "relaxed_in": "r²SCAN", "starting_structure": "a calculated one from the Alexandria database"}, "ground_state": {"method": "r²SCAN", "program": "dft", "energy_above_hull_meV_per_atom": 55}, "notes_on_the_results": {"notes": ["By their coarse meshes of k-points, the list's energies can be several meV off.", "The polarisation is averaged over about 0.1 eV, and is negative since it favours the minority spin.", "The opposed moments on Ta are too small to count in the order's name, and over 0.5 μB they would make it ferrimagnetic.", "This is the lowest state found from 12 collinear starts. The list's distances and energies, per Fe, are from rougher runs with fewer k-points, on the structure relaxed from parallel spins. One opposed order ends in a cell of another shape, which differs from this one by a strain of up to 10%, and lies 87 meV per Fe above this state. That isn't a coupling of the spins. The list leaves out further states, from +140 up."]}}